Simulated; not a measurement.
{"formula": "CoRhZnGa", "space_group": "F-43m", "property": "relaxed structure and formation energy", "method": {"name": "r²SCAN", "program": "dft", "known_error": "On magnetic metals in our tests, it missed measured formation enthalpies by 0.08 eV per atom and volumes by 2% on average. Its competing phases and elements may have used any of our builds. Put on one zero, their energies agreed within 0.13 meV per atom in nine of ten, but about one magnetic run in fifty ended in another state."}, "notes": ["A learned potential took the relaxation's first steps, and DFT finished it. No distortion of lower symmetry was looked for, except any that an order of spins or orbitals brings, so the crystal may be unstable against one.", "The hull is built from a list of measured and predicted phases of these elements, in the same method. Most of those were relaxed by a learned potential and then loosely by DFT, which in a few left the potential's cell as it was.", "In our tests the cohesive energies of 22 transition metals missed by 0.4 eV per atom on average, and a compound carries its elements' errors in proportion.", "The states at the Fermi level are averaged over about 0.1 eV.", "Our list of phases has no other structure of this formula, so none was compared.", "r²SCAN puts the magnetic metals Cr, Fe and Co too low in energy beside many of their compounds, so one that has been made can seem unstable, most of all where that element is among its competing phases. In our tests, the formation energies of CoSb, Co₂P, Zr₂Co, HfCo₂, FeGe, FeSi and Cr₃Si lay about 0.1 to 0.2 eV per atom above measured ones, but those of Pt's alloys with Cr or Fe (CrPt₃, FePt, FePt₃ and Fe₃Pt) lay about as far below.", "r²SCAN can give a metal moments that are too large, or that the real one lacks, and can choose the wrong order."], "structure": {"cell": {"a": 5.888}, "sites": [["Co", "4a", 0, 0, 0], ["Rh", "4b", 0.5, 0.5, 0.5], ["Zn", "4c", 0.25, 0.25, 0.25], ["Ga", "4d", 0.75, 0.75, 0.75]], "relaxed_in": "r²SCAN", "before_relaxation": {"source": "a calculated one from the Open Quantum Materials Database", "space_group": "F-43m", "cell": {"a": 5.914}, "sites": [["Co", "4a", 0, 0, 0], ["Rh", "4b", 0.5, 0.5, 0.5], ["Zn", "4c", 0.25, 0.25, 0.25], ["Ga", "4d", 0.75, 0.75, 0.75]]}}, "values": {"formation_energy_eV_per_atom": -0.371, "energy_above_hull_meV_per_atom": 44, "cohesive_energy_eV_per_atom": 3.99, "band_gap_eV": 0.0, "states_at_fermi_level_per_eV_per_atom": 0.25, "unenhanced_sommerfeld_coefficient_mJ_per_K2_per_mol_of_atoms": 0.58, "density_g_per_cm3": 9.66, "volume_Å3_per_atom": 12.76, "magnetic_order": "antiferromagnetic", "kind_of_order_is_decided_in_this_method": true, "net_moment_μB_per_formula_unit": 0.0, "dimensions_of_bonding": 3, "is_polar": false, "nearest_neighbours_Å": {"Co–Ga": 2.55, "Co–Zn": 2.55, "Rh–Zn": 2.55}, "neighbours": {"Co": "4 Zn at 2.55 Å, 4 Ga at 2.55 Å and 6 Rh at 2.94 Å", "Rh": "4 Zn at 2.55 Å, 4 Ga at 2.55 Å and 6 Co at 2.94 Å", "Zn": "4 Rh at 2.55 Å, 4 Co at 2.55 Å and 6 Ga at 2.94 Å", "Ga": "4 Co at 2.55 Å, 4 Rh at 2.55 Å and 6 Zn at 2.94 Å"}, "lowest_mixture_of_other_formulas": [{"formula": "Rh4ZnGa3", "space_group": "R-3m", "share_of_atoms": 0.364, "formation_energy_eV_per_atom": -0.732, "structure_is_by_analogy": true}, {"formula": "RhZn3", "space_group": "I4/mmm", "share_of_atoms": 0.273, "formation_energy_eV_per_atom": -0.386, "structure_is_from": "Alexandria"}, {"formula": "CoGa", "space_group": "Pm-3m", "share_of_atoms": 0.227, "formation_energy_eV_per_atom": -0.189, "structure_is_from": "the Materials Project"}, {"formula": "Co", "share_of_atoms": 0.136}], "energy_above_that_mixture_meV_per_atom": 44}, "notes_on_the_results": {"notes": ["The formation energy is relative to ferromagnetic fcc Co (lower in r²SCAN than its usual form), fcc Rh, hcp Zn and α-Ga.", "Its electrons could fill whole bands, but these overlap the next by at least 1.76 eV."]}, "run_times": {"relaxation_and_ground_state": ["The learned potential PET-OMat, first guess at the structure, which DFT may not use (4 atoms): 6 s on 4 vCPUs (Intel Xeon).", "r²SCAN single point, 10 runs: from 5 s (4 atoms, 9×9×9 k-mesh, light settings) to 71 s (16 atoms, 216 k-points, spin-polarised, light settings) on 4 vCPUs (Intel Xeon), summing to 4.2 min.", "r²SCAN relaxation, 4 runs (4 atoms, 9×9×9 k-mesh, spin-polarised, 5 steps): 14 to 22 s each on 4 vCPUs (Intel Xeon), summing to 66 s.", "r²SCAN relaxation, 4 runs (spin-polarised): from 6 s (8 atoms, 392 k-points, 5 steps) to 18 s (4 atoms, 16×16×16 k-mesh, 5 steps) on 16 vCPUs, summing to 42 s.", "r²SCAN single point with band energies (8 atoms, 864 k-points, bands at 213 k-points, spin-polarised): 27 s on 16 vCPUs (Intel Xeon).", "Together these used 40 vCPU-minutes."]}}